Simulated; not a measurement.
{"formula": "Ta4CoC2", "space_group": "Cmcm", "property": "magnetic ground state among collinear orders", "method": {"name": "r²SCAN", "program": "dft", "known_error": "On metals of V to Ni other than oxides and halides in our tests, it told rightly whether a magnet has a net moment or is an antiferromagnet in 82 of 96, made strong magnets' net moments 14% too large on average, and gave moments to 13 of 22 that have no magnetic order. Its competing phases and elements may have used any of our builds. Put on one zero, their energies agreed within 0.13 meV per atom in nine of ten, but about one magnetic run in fifty ended in another state."}, "notes": ["The moments are spins alone, and a site's is that within a sphere whose radius is about 0.4 of its atom's shortest bond.", "The values with spin–orbit coupling rest on a further run, with no atom moved and the spins started along c. All the others leave it out.", "r²SCAN puts the magnetic metals Cr, Fe and Co too low in energy beside many of their compounds, so one that has been made can seem unstable, most of all where that element is among its competing phases.", "Plain r²SCAN's moments in the antiferromagnetic metals that we tested were about right where the measured ones are large, but 1 to 2 μB too high where those are about 2 μB or less. Plain r²SCAN also gives moments, small or large, to many metals that have no magnetic order."], "caution": "Some of these results are doubtful; see the notes after them.", "values": {"magnetic_order": "antiferromagnetic", "kind_of_order_is_decided_in_this_method": true, "net_moment_μB_per_formula_unit": 0.0, "site_moments_μB": {"Co": [1.05, -1.05]}, "with_spin_orbit": {"sizes_of_spin_moments_μB": {"Co": 1.06}}, "without_it_on_the_same_k_points": {"sizes_of_spin_moments_μB": {"Co": 1.06}}, "list_of_orders": [{"order": "spins opposed in none of the Co–Co pairs at 3.15 Å, all at 5.51 Å and none at 6.02 Å", "energy_meV_per_magnetic_atom": -11.5}, {"order": "the ground state's order (spins opposed in half of the Co–Co pairs at 3.15 Å, 3/4 at 5.51 Å and none at 6.02 Å)", "energy_meV_per_magnetic_atom": -9.1}, {"order": "spins opposed in none of the Co–Co pairs at 3.15 Å, all at 5.51 Å and half at 6.02 Å", "energy_meV_per_magnetic_atom": -5.5}, {"order": "spins opposed in none of the Co–Co pairs at 3.15 Å, all at 5.51 Å and all at 6.02 Å", "energy_meV_per_magnetic_atom": -2.6}, {"order": "parallel spins", "energy_meV_per_magnetic_atom": 0}, {"order": "spins opposed in all of the Co–Co pairs at 3.15 Å, half at 5.51 Å and none at 6.02 Å", "energy_meV_per_magnetic_atom": 30}]}, "structure": {"cell": {"a": 3.154, "b": 10.547, "c": 11.117}, "sites": [["Ta", "4a", 0, 0, 0], ["Ta", "4c", 0, 0.428, 0.25], ["Ta", "8f", 0, 0.2695, 0.6114], ["Co", "4c", 0, 0.109, 0.25], ["C", "8f", 0, 0.3642, 0.0622]], "relaxed_in": "r²SCAN", "starting_structure": "a calculated one from the Alexandria database"}, "ground_state": {"method": "r²SCAN", "program": "dft", "energy_above_hull_meV_per_atom": 45}, "notes_on_the_results": {"notes": ["By their coarse meshes of k-points, the list's energies can be several meV off.", "Spins are opposed in half of the Co–Co pairs at 3.15 Å.", "This is the lowest state found from 12 collinear starts. The list's distances and energies, per Co, are from rougher runs with fewer k-points, on the structure relaxed from parallel spins. With the two compared states relaxed and with the full k-points, this state lies 9.5 meV per Co below parallel spins. The order that is lowest in the list ends 1.1 meV per Co above this one. The list leaves out further states, from +5.7 up."]}}